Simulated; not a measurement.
{"formula": "Co2OF3", "space_group": "Cmcm", "property": "refractive index and optical absorption", "method": {"name": "r²SCAN+U by independent particles, moved to HSE06's gap, without excitons, local fields, phonons or spin–orbit coupling", "program": "dft", "known_error": "We have no test on magnets, and in our tests on 54 other crystals with direct gaps over 1.2 eV, it missed the refractive index measured below the gap by 3% on average."}, "notes": ["In a magnet one shift for all transitions is crude, and those within an ion's own shell, which colour many such crystals, are missing. Its magnetic order, with its orbitals, has less symmetry than the given structure, and so adds to any difference between polarisations. Domains, or warmth, would average that part out.", "The onsets share the error of HSE06's gap. In our tests on 44 magnetic insulators of 3d metals, HSE06 missed the measured gap, mostly an edge of absorption, by 0.7 eV on average, and was usually too wide.", "Coordinates of k are in the reciprocal axes of the conventional cell.", "The remaining notes are on the crystal's structure and ground state.", "In our tests on five chlorides and bromides, the gap in r²SCAN with a U was up to 1.5 eV too narrow. We have tested no fluoride, whose gap may be several eV too narrow.", "r²SCAN+U can choose the wrong magnetic order, or give one to a crystal that really has none."], "values": {"refractive_index_at_long_wavelengths": 1.96, "electronic_permittivity": 3.86, "refractive_index_at_589_nm": 2.18, "refractive_index_at_589_nm_by_polarisation": {"along a": 1.68, "along b": 2.77, "along c": 1.94}, "birefringence_at_long_wavelengths": 0.702, "birefringence_at_589_nm": 1.093, "abbe_number": null, "onset_of_direct_absorption_at_1_per_μm_eV": 2.57, "onset_above_band_gap_eV": 0.22, "onset_of_direct_absorption_at_10_per_μm_eV": 2.64, "direct_absorption_at_589_nm_per_μm": 0, "efficiency_of_an_ideal_solar_cell_0.5_μm_thick_by_direct_absorption_percent": 10.3}, "structure": {"cell": {"a": 6.737, "b": 6.333, "c": 12.459}, "sites": [["Co", "4a", 0, 0, 0], ["Co", "4c", 0, -0.0007, 0.25], ["Co", "8f", 0, 0.4639, 0.1247], ["O", "8f", 0, 0.1899, 0.1241], ["F", "8e", 0.3061, 0, 0], ["F", "8f", 0, 0.2229, 0.6265], ["F", "8g", 0.1936, 0.4915, 0.25]], "relaxed_in": "r²SCAN+U (U = 2.3 eV on Co)", "starting_structure": "a calculated one from the Materials Project"}, "ground_state": {"method": "r²SCAN+U", "program": "dft", "energy_above_hull_meV_per_atom": 62, "magnetic_order": "ferrimagnetic", "kind_of_order_is_decided_in_this_method": false}, "notes_on_the_results": {"notes": ["Every transition is moved up by 1.12 eV, which makes the least direct gap 2.49 eV, as in HSE06. The band gap in HSE06 is 2.35 eV, and without a phonon or the flip of a spin nothing is absorbed between the two.", "The transition across r²SCAN+U's least direct gap, at a point near k = (0, 0.52, 0), is forbidden or nearly so: its Kane energy 2|p|²/m is under 0.01 eV. No transition at that point up to 3.0 eV higher has a mean Kane energy of 1 eV.", "Some polarisation reaches 1 per μm at 2.56 eV, and at 3.07 eV all of them do, a spread of 0.52 eV. By axis, it is first reached at 3.07 eV along a, 2.56 eV along b and 2.81 eV along c.", "Up to 9 eV, the mean ε₂, smoothed by 0.1 eV, has peaks of 4.1 at 3.0 eV, 3.7 at 3.8 eV, 1.9 at 4.7 eV and 1.8 at 5.9 eV.", "The mean index rises by 0.4874 from 656 to 486 nm, for an Abbe number of 2.4, which doesn't count, since the crystal absorbs at or near those wavelengths.", "Sunlight (AM1.5G) offers 8.3 mA/cm² above the band gap of 2.35 eV, of which a film 500 nm thick on a mirror, with no reflection at its front, absorbs 5.5 by direct transitions. With only the radiative loss of a perfect absorber with that gap, a film's efficiency would be 10.3%."]}, "run_times": {"this_property": ["HSE06 single point with band energies (24 atoms, 30 k-points, bands at 7 k-points, spin-polarised): 3.2 min on 16 vCPUs (Intel Xeon).", "r²SCAN+U single point with independent-particle optics (24 atoms, 144 k-points, 227 bands, k·p interpolation between the k-points, spin-polarised): 4.0 min on 16 vCPUs (Intel Xeon).", "r²SCAN+U single point with independent-particle optics (24 atoms, 144 k-points, 1 k-point for the optics, 70 empty bands, spin-polarised): 7.4 min on 16 vCPUs (Intel Xeon).", "Together these used 3.9 vCPU-hours."]}}